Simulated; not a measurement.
{"formula": "Cu2ZnSiSe4", "space_group": "Pmn2_1", "property": "point defect", "of": {"defect": "Zn on Si's site"}, "method": {"name": "HSE06 supercell at one k-point, with the atoms relaxed from where r²SCAN left them after a search in PBEsol, and corrected for its size, with r²SCAN's changes of energy in a larger supercell of 160 atoms", "program": "VASP 6.6.1, with our DFT code for the band gap and the permittivities, and pydefect 0.10.1 for the correction", "known_error": "This sort of defect wasn't checked systematically, but donors' levels deeper than 0.1 eV were 0.3 eV from measured ones on average, and anion vacancies' 0.5 eV; those tests had no larger supercell and no relaxation in the hybrid."}, "notes": ["Charges from 0 to −2 were calculated, in a supercell of 64 atoms whose images lie 12.1 Å apart. There, at one mean-value k-point, away from Γ, VASP relaxed twelve defect structures with PBEsol, and then, with r²SCAN, the best at each charge that the defect held. A relaxation stops, often at its first step in the second functional, once it is predicted to gain under 4 meV more in the first or 8 meV in the second, and that gain is counted. One that runs out of steps may have up to 50 meV left. The size correction (after Kumagai and Oba) uses a static permittivity of 9.5 to 10.4 by axis.", "Only the nearest neighbours are listed, so longer bonds may be left out.", "The remaining notes are on the crystal's structure and ground state.", "r²SCAN puts Cu's and Ag's filled d levels too high, so such a compound's gap is typically 0.6 to 1.1 eV too narrow, and can close."], "caution": "Some of these results are doubtful; see the notes after them.", "values": {"host_band_gap_eV": 1.75, "stable_charges": [0, -1, -2], "further_charges_may_be_stable": true, "transition_levels": [{"charges": "0/-1", "above_valence_band_eV": null, "below_conduction_band_eV": null}, {"charges": "-1/-2", "above_valence_band_eV": null, "below_conduction_band_eV": null}]}, "structure": {"cell": {"a": 7.738, "b": 6.772, "c": 6.452}, "sites": [["Cu", "4b", 0.2478, 0.1732, 0], ["Zn", "2a", 0, 0.3484, 0.4898], ["Si", "2a", 0, 0.6687, 0.9899], ["Se", "2a", 0, 0.3493, 0.8726], ["Se", "2a", 0, 0.6813, 0.3471], ["Se", "4b", 0.2399, 0.8369, 0.8703]], "relaxed_in": "r²SCAN", "starting_structure": "a calculated one from the Materials Project"}, "ground_state": {"method": "r²SCAN", "program": "our DFT code", "energy_above_hull_meV_per_atom": 4, "magnetic_order": "none"}, "notes_on_the_results": {"notes": ["VASP then relaxed the perfect cell and three of the defect's structures in HSE06, on the same lattice. The perfect cell's atoms moved by up to 0.02 Å, which gained 0.09 eV, and the defect's structures were given the same moves beforehand. The valence-band top is the perfect cell's highest level, moved by r²SCAN's step from its k-point to the true top. The gap of 1.75 eV is HSE06's by our DFT code on r²SCAN's structure, plus the 0.07 eV by which relaxing widened it at the cell's k-point.", "A carrier is widely spread in the hybrid. In so small a cell its exchange with itself and the size correction then make its level too deep, so that isn't settled. In our tests such acceptors came out 0.15 to 0.35 eV deeper than measured.", "With r²SCAN, VASP also relaxed the states that are stable or nearly so in a larger supercell, of 160 atoms whose images lie 15.5 Å apart, and corrected them likewise. That changed their energies by +0.04 eV at 0, +0.01 eV at −1 and −0.03 eV at −2. HSE06 wasn't run in that cell, and its energies at those charges are given the same changes.", "As the Fermi level rises through the gap, the defect's charge goes from 0 to −1, then −2. (0/−1) isn't settled, and came out 0.24 eV above the valence-band top and 1.51 eV below the conduction-band bottom. (−1/−2) isn't settled, and came out 0.60 eV above the valence-band top and 1.14 eV below the conduction-band bottom. No positive state was found to be stable in the gap.", "Counting from the valence-band top, the study from r²SCAN's energies, in HSE06's gap of 1.68 eV on r²SCAN's structure, has (0/−1) at 0.09 eV; (−1/−2) at 0.41 eV.", "At a charge of −2, it has 4 Se at 2.40 to 2.43 Å, where Si had 4 Se at 2.29 Å. At a charge of −1, with one unpaired electron and 46% of the atoms' spin on four Se and four Cu, it has 4 Se at 2.42 Å, where Si had 4 Se at 2.29 Å. At a charge of 0, it has 4 Se at 2.39 to 2.43 Å, where Si had 4 Se at 2.29 Å.", "The defect's own relaxation in HSE06 gained 0.01 eV at 0, 0.01 eV at −1 and 0.01 eV at −2. At a charge of 0 and −1 a carrier has a wide orbital, which in so small a cell gains up to 0.10 eV too much by exchange with itself, so it may be bound that much less.", "The following capture's numbers are only for information, and aren't settled, since its level isn't. At a charge of −1 the defect can capture an electron from the conduction-band bottom, which frees 1.14 eV. The atoms then move, by 0.7 amu^½ Å in mass-weighted distance, and give 0.06 eV to phonons, so the emission peaks at 1.09 eV. Of that relaxation, 0.04 eV is the correction for the cell's size, mostly for the ions' polarisation beyond it. The motion and its forces are only those within the cell. They relax too little within the cell for the phonons' energy to be told from noise, but by a classical estimate the band is 0.13 eV wide at half its height at 300 K. As it came, that energy is 28 meV, for a Huang–Rhys factor of 2.0, which is only for information. The two states' parabolas cross 5.3 eV up, which is the classical barrier to capture without light. Any error in HSE06's gap passes into these energies.", "No run was made at a positive charge, since the search stops where PBEsol shows no level of the defect's own for more holes, so such a state isn't ruled out.", "Another form of this crystal is 4 meV per atom lower, so this one may be unstable to a distortion that this supercell can't hold."]}, "run_times": {"this_property": ["Our DFT code, r²SCAN single point (16 atoms, 36 k-points): 20 s on 4 vCPUs (AMD EPYC).", "Our DFT code, HSE06 single point with band energies (16 atoms, 54 k-points, bands at 3 k-points): 4.3 min on 16 vCPUs (AMD EPYC).", "Our DFT code, r²SCAN single point with band energies (16 atoms, 54 k-points, bands at 4 k-points): 31 s on 4 vCPUs (Intel Xeon).", "Our DFT code, r²SCAN DFPT Γ-point phonons, permittivity and Born charges with their ground state (16 atoms, 72 k-points, further k-points of its own for the field's response): 24 min on 4 vCPUs (Intel Xeon Platinum 8259CL).", "pydefect, finite-size charge corrections, 11 runs: 1 to 3 s each on 4 vCPUs, summing to 27 s.", "Its runs, timed or not, include those on the perfect crystal, and the semilocal search for the defect's structures."]}}